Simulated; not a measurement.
{"conductor": "RuAl (CsCl type)", "boundary": "Σ5 (310)[001] symmetric tilt boundary", "disorientation_deg": 36.9, "guest": "Cu in place of Ru", "series": ["The resistance that guests add to the Σ5 (310)[001] symmetric tilt boundary of RuAl (CsCl type)", "The resistance that Cu adds to conductors' grain boundaries"], "method": "Landauer transmission at zero bias between two semi-infinite perfect crystals, from plane-wave PAW DFT in our DFT code, in r²SCAN, PBEsol and LAK (the meta-GGA of Lebeda, Aschebrock and Kümmel), all on one structure. The junction's potential comes from a slab of 102 atoms, with about 15 Å or more of each crystal, k-points that span 38 Å or more, a Gaussian smearing of 0.1 eV and no search for lower electronic states. Each crystal's potential comes from a bulk run of its own. The plane waves fade out smoothly around 450 eV in r²SCAN, 360 eV in PBEsol and 570 eV in LAK. The conductance per area, G, is averaged over the electrons' energies at 300 K, with the atoms at rest, and is summed over 649 inequivalent k-points in r²SCAN, which the program refined. With G₁ and G₂ the perfect crystals' ballistic conductances, the specific resistance is 1/G − (1/G₁ + 1/G₂)/2, a formula that takes the arriving electrons' directions to be randomised. 1 fΩ m² is 10⁻¹⁵ Ω m². Those sizes and methods are of the cell with 3.55 guests per nm². The clean boundary has the same cutoffs, in its own repeat.", "structure_found_by": "The clean boundary is flat, ordered and at 0 K. 759 trials on interatomic potentials, ranked by the learned potential PET-MAD, proposed its forms, at the crystal's own composition. r²SCAN relaxed the best in a periodic bicrystal, whose boundaries are about 13 Å apart, and this is the lowest that ended soundly, or the simplest that ties with it. It was then set between two perfect crystals at r²SCAN's lattice, which were held at the offset of that bicrystal's grains, and r²SCAN relaxed the 18 Å between them again, in a slab with about 7 Å or more of each. At 1.18 guests per nm², a learned potential proposed the guest's sites, r²SCAN relaxed 6 of them, and the lowest sound one was taken. Each denser cell starts from that site in a smaller repeat, with no new search, so it needn't be the lowest form at its coverage, and whether it would form wasn't calculated. Every cell was relaxed as a bicrystal with guests at one of its two boundaries, whose grains could part and slide, and then between perfect crystals as the clean one was. The guests are an ordered array, and not a random one. The dilute guest had no moment over 0.1 μB, so no cell has spin.", "tests": "On 15 ordered grain boundaries in 11 conductors, 25 Å of each crystal in the slab changed the resistance by at most 0.5%. Relaxing a region about 10 Å thicker around each of those boundaries changed its resistance by at most 2%. As a second code, SIESTA with TBtrans repeated 200 of our smaller ordered boundaries in PBEsol, on the same structures and by the same formula. Of those, 95 had a guest, and 183 were drawn at random. It gave no result on 2 more. Our DFT code's whole resistance differed from SIESTA's by a median 1.3%, and by at most 20%. In seven null tests, in which the guest was the host's own atom in a shaken supercell, the resistance came within 1.5% of the clean boundary's, and our margin for a real change is twice that. Without the refined run, what the guests add in the main method moved by a median 0.2% of the clean boundary's resistance, and by at most 3%, in 51 cells of 19 cases. A null test at copper's coherent twin was then 3.6% off, so without that run the margin is 7% at a boundary that reflects under a tenth.", "lab_check": "We found no usable measurement of what a known amount of an impurity adds to a boundary's resistance. On elemental metals' clean boundaries this method missed its lab check, as in earlier studies, since real polycrystals resisted up to several times as much.", "doubts": ["Some of these results are doubtful; see the notes after them."], "the_dilute_site": {"about": "In r²SCAN, PBEsol and RPBE, on r²SCAN's structures, scaled to each method's lattice, at a fixed length and at 0 K. A negative energy favours the boundary over the guest's lowest such site in the bulk. In 20 tests, twice the area moved such an energy by about 0.04 eV on average (3 to 6% of the mean size), and by 0.2 eV at most. The lab check above isn't of these energies.", "sort": "in place of Ru", "distance_from_the_boundary's_plane_A": 0.28, "segregation_energy_eV": {"r²SCAN": 0.04, "PBEsol": 0.0, "RPBE": -0.05}}, "by_coverage": [{"guests_per_nm2": 1.18, "guests'_spacing_along_their_rows_and_between_those_A": [8.9, 9.5], "doubts": ["Some of these results are doubtful; see the notes after them."], "results": {"r²SCAN": {"specific_resistance_fOhm_m2": 2.16, "conductance_per_fOhm_m2": 0.3424, "perfect_crystal's_ballistic_conductance_per_fOhm_m2": 1.31, "percent_of_channels_reflected": 73.8, "program's_estimate_of_the_k_sum's_error_in_the_conductance_percent": 0.6}, "PBEsol": {"specific_resistance_fOhm_m2": 2.02, "conductance_per_fOhm_m2": 0.3593, "perfect_crystal's_ballistic_conductance_per_fOhm_m2": 1.31, "percent_of_channels_reflected": 72.6, "program's_estimate_of_the_k_sum's_error_in_the_conductance_percent": 0.7}, "LAK": {"specific_resistance_fOhm_m2": 2.32, "conductance_per_fOhm_m2": 0.3234, "perfect_crystal's_ballistic_conductance_per_fOhm_m2": 1.3, "percent_of_channels_reflected": 75.1, "program's_estimate_of_the_k_sum's_error_in_the_conductance_percent": 0.7}}, "clean_boundary's_specific_resistance_fOhm_m2": {"r²SCAN": 2.39, "PBEsol": 2.24, "LAK": 2.57}, "added_resistance_fOhm_m2": {"r²SCAN": -0.24, "PBEsol": -0.22, "LAK": -0.25}, "added_as_percent_of_the_clean": {"r²SCAN": -10, "PBEsol": -10, "LAK": -10}, "agreement": "All 3 methods with a value have it lower the resistance, by 10%.", "in_r²SCAN": {"guest's_neighbours_within_1.25_times_its_shortest_bonds_A": {"Al": [2.35, 2.43, 2.63], "Ru": [2.54, 2.54]}, "widening_over_the_clean_boundary_A": -0.01, "grains'_slide_from_the_start_A": 0.09, "largest_change_in_a_distance_under_3.5_A_from_the_start_A": 0.03, "guest's_Bader_charge_e": -0.37}, "notes_on_the_results": {"doubts": ["In r²SCAN and PBEsol and LAK this cell or the clean one lacks the second, refined self-consistent run, so their difference is less sure.", "In the transmission's longer slab r²SCAN leaves a force of 0.11 eV/Å on a relaxed atom."]}}, {"guests_per_nm2": 3.55, "guests'_spacing_along_their_rows_and_between_those_A": [3.0, 9.4], "doubts": ["Some of these results are doubtful; see the notes after them."], "results": {"r²SCAN": {"specific_resistance_fOhm_m2": 2.13, "conductance_per_fOhm_m2": 0.3458, "perfect_crystal's_ballistic_conductance_per_fOhm_m2": 1.31, "percent_of_channels_reflected": 73.6, "program's_estimate_of_the_k_sum's_error_in_the_conductance_percent": 0.8}, "PBEsol": {"specific_resistance_fOhm_m2": 2.01, "conductance_per_fOhm_m2": 0.3607, "perfect_crystal's_ballistic_conductance_per_fOhm_m2": 1.31, "percent_of_channels_reflected": 72.5, "program's_estimate_of_the_k_sum's_error_in_the_conductance_percent": 0.8}, "LAK": {"specific_resistance_fOhm_m2": 2.32, "conductance_per_fOhm_m2": 0.3239, "perfect_crystal's_ballistic_conductance_per_fOhm_m2": 1.3, "percent_of_channels_reflected": 75.1, "program's_estimate_of_the_k_sum's_error_in_the_conductance_percent": 0.8}}, "clean_boundary's_specific_resistance_fOhm_m2": {"r²SCAN": 2.39, "PBEsol": 2.24, "LAK": 2.57}, "added_resistance_fOhm_m2": {"r²SCAN": -0.27, "PBEsol": -0.23, "LAK": -0.25}, "added_as_percent_of_the_clean": {"r²SCAN": -11, "PBEsol": -10, "LAK": -10}, "agreement": "All 3 methods with a value have it lower the resistance, by 10% to 11%.", "in_r²SCAN": {"guest's_neighbours_within_1.25_times_its_shortest_bonds_A": {"Al": [2.35, 2.45, 2.6], "Ru": [2.54, 2.54], "Cu": [2.98, 2.98]}, "widening_over_the_clean_boundary_A": -0.06, "grains'_slide_from_the_start_A": 0.18, "largest_change_in_a_distance_under_3.5_A_from_the_start_A": 0.21, "guest's_Bader_charge_e": -0.37}, "notes_on_the_results": {"doubts": ["In r²SCAN and PBEsol and LAK this cell or the clean one lacks the second, refined self-consistent run, so their difference is less sure.", "In the transmission's longer slab r²SCAN leaves a force of 0.11 eV/Å on a relaxed atom."]}}], "the_boundary": {"about": "In r²SCAN, for the clean boundary in the periodic bicrystal. A bond joins unlike atoms within 3.23 Å. An atom is disturbed if its neighbours lie, as a root mean square, over a tenth of the shortest bond from their places in either grain.", "lattice_constants_A": [2.983, 2.983, 2.983], "energy_J_m2": 1.424, "excess_volume_A3_per_A2": 0.25, "repeat's_area_A2": 28.1, "the_boundary's_plane_is": "no mirror or glide plane", "disturbed_atoms_per_nm2": 42.6, "net_bonds_missing_per_nm2": 21.3, "shortest_distances_A": {"bicrystal": {"Al–Al": 2.65, "Al–Ru": 2.41, "Ru–Ru": 2.57}, "bulk": {"Al–Al": 2.98, "Al–Ru": 2.58, "Ru–Ru": 2.98}}}, "structure_at_3.55_guests_per_nm2": {"guest's_place_among_the_atoms_between_counted_from_0": 19, "repeat_in_the_plane_A": [[2.983, 0.0, 0.0], [0.0, 9.4332, 0.0]], "lower_crystal": {"fills_the_heights_below_A": 3.128, "vectors_A": [[2.983, 0.0, 0.0], [0.0, 9.4332, 0.0], [0.0, -2.83, 0.9433]], "atoms_A": [["Ru", -1.49, 6.692, 4.543], ["Al", 0.001, 5.749, 6.429]]}, "atoms_between_A": [["Al", 0.001, 4.8, 3.604], ["Ru", 1.493, 0.088, 3.595], ["Al", 0.001, 1.974, 4.545], ["Ru", 1.493, 6.695, 4.525], ["Al", 0.001, 8.583, 5.493], ["Ru", 1.493, 3.858, 5.499], ["Al", 0.001, 5.769, 6.399], ["Ru", 1.493, 1.042, 6.436], ["Ru", 1.493, 7.632, 7.373], ["Al", 0.002, 2.899, 7.405], ["Ru", 1.493, 4.822, 8.268], ["Al", 0.002, 0.108, 8.302], ["Al", 0.002, 6.614, 9.281], ["Ru", 1.493, 1.995, 9.362], ["Al", 0.002, 3.943, 10.056], ["Ru", 1.493, 8.481, 10.147], ["Al", 0.002, 0.801, 11.011], ["Ru", 1.494, 5.639, 11.316], ["Al", 0.002, 7.667, 11.947], ["Cu", 0.005, 2.811, 12.224], ["Ru", 1.494, 0.321, 13.042], ["Al", 0.003, 5.182, 13.302], ["Ru", 1.495, 3.381, 14.201], ["Al", 0.003, 8.252, 14.458], ["Al", 0.003, 1.492, 14.988], ["Ru", 1.495, 6.291, 15.019], ["Al", 0.003, 4.43, 16.063], ["Ru", 1.495, 9.173, 16.158], ["Ru", 1.495, 2.524, 16.949], ["Al", 0.003, 7.223, 16.999], ["Ru", 1.495, 5.371, 17.937], ["Al", 0.003, 0.696, 18.002], ["Al", 0.004, 3.476, 18.852], ["Ru", 1.495, 8.199, 18.888], ["Al", 0.003, 6.311, 19.831], ["Ru", 1.495, 1.615, 19.848], ["Al", 0.003, 9.149, 20.775], ["Ru", 1.495, 4.425, 20.769]], "upper_crystal": {"fills_the_heights_above_A": 21.247, "vectors_A": [[-2.983, 0.0, 0.0], [0.0, -9.4332, 0.0], [0.0, 2.83, 0.9433]], "atoms_A": [["Ru", 1.495, 2.546, 17.002], ["Al", 0.003, 3.49, 18.889]]}}, "notes_on_the_results": {"doubts": ["In r²SCAN the guest hardly binds to this boundary, if at all, so it wouldn't gather there. Its site lies 0.3 Å from the plane.", "The methods disagree on whether this site attracts the guest. It was chosen in r²SCAN, and the other methods may bind the guest at another site."]}, "run_times": ["r²SCAN relaxation between two leads, in our DFT code (66 atoms): 15 s on one H200.", "r²SCAN relaxation of a bicrystal and its third vector, in our DFT code (156 atoms): 160 s on 32 vCPUs (Intel Xeon).", "r²SCAN relaxation of a bicrystal and its third vector, in our DFT code (156 atoms): 15 s on one H200.", "r²SCAN relaxation between two leads, in our DFT code, 2 runs (66 to 198 atoms): 33 to 206 s each on 32 vCPUs (AMD EPYC).", "r²SCAN transmission in our DFT code, 2 runs (102 to 306 atoms): 42 to 314 s each on one H100.", "PBEsol transmission in our DFT code (306 atoms): 230 s on one H100.", "LAK transmission in our DFT code (306 atoms): 316 s on one H100.", "PBEsol transmission in our DFT code, 2 runs (102 atoms): 564 to 696 s each on 32 vCPUs (AMD EPYC, Intel Xeon).", "LAK transmission in our DFT code, 2 runs (102 atoms): 541 to 1,128 s each on 32 vCPUs (AMD EPYC, Intel Xeon).", "r²SCAN relaxation of a bicrystal and its third vector, in our DFT code, 2 runs (52 atoms): 48 to 52 s each on 16 vCPUs (AMD EPYC).", "r²SCAN transmission in our DFT code (102 atoms): 782 s on 32 vCPUs (Intel Xeon)."]}